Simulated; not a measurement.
{"formula": "CaPd3Zn2", "space_group": "P6/mmm", "property": "electric field gradients and quadrupole couplings", "method": {"name": "r²SCAN", "program": "our DFT code", "known_error": "In our tests on 74 crystals, 83 quadrupole couplings of various elements lay typically 10% from the measured ones, and within 25% four times in five, though small ones can be far off."}, "notes": ["The gradients are for atoms at rest. Vzz is the tensor's principal value of largest size. A coupling is the size of eQVzz/h, for the isotope's tabulated quadrupole moment Q (Stone, IAEA, INDC(NDS)-0833, 2021).", "The gradient at Pd is what is left of large parts that cancel. In our repeats of gradients over 0.3 × 10²¹ V/m² that passed our other checks, our DFT code's and VASP's sizes differed by over a quarter at 3 of 36 sites of Pd and 12 of 55 of Pt."], "caution": "Some of these results are doubtful; see the notes after them.", "values": {"sites": {"Ca": {"Vzz_1e21_V_per_m2": 0.79, "asymmetry": 0.0, "isotope": "43Ca", "quadrupole_coupling_size_MHz": 0.78, "highest_NQR_line_MHz": 0.167}, "Pd": {"Vzz_1e21_V_per_m2": -11.2, "asymmetry": 0.39, "isotope": "105Pd", "quadrupole_coupling_size_MHz": 179, "highest_NQR_line_MHz": 52.3}, "Zn": {"Vzz_1e21_V_per_m2": -7.18, "asymmetry": 0.0, "Vzz_axis": "along c", "isotope": "67Zn", "quadrupole_coupling_size_MHz": 21.2, "highest_NQR_line_MHz": 6.35}}}, "structure": {"cell": {"a": 5.577, "c": 3.927}, "sites": [["Ca", "1a", 0, 0, 0], ["Pd", "3g", 0.5, 0, 0.5], ["Zn", "2c", "1/3", "2/3", 0]], "relaxed_in": "r²SCAN", "starting_structure": "a calculated one from the Alexandria database"}, "ground_state": {"method": "r²SCAN", "program": "our DFT code", "energy_above_hull_meV_per_atom": 9, "magnetic_order": "none"}, "notes_on_the_results": {"notes": ["At Ca and Pd, a coarser mesh of k-points may change the gradient by up to a quarter, or by 0.04 × 10²¹ V/m² where it is small."]}, "run_times": {"this_property": ["Our DFT code, r²SCAN single point with electric field gradients (6 atoms, 4,725 k-points): 11 s on 16 vCPUs (AMD EPYC).", "Our DFT code, r²SCAN single point with electric field gradients (6 atoms, 2,304 k-points): 15 s on 4 vCPUs (AMD EPYC).", "Together these used 3.9 vCPU-minutes."]}}